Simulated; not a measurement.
{"formula": "Fr2WF7", "space_group": "C2/c", "property": "band gap", "method": {"name": "HSE06, without phonons or spin–orbit coupling", "program": "dft", "known_error": "In our one test on a magnet of a 4d or 5d metal HSE06's gap was about 2 eV wider than the measured one, and in 44 magnetic insulators of 3d metals it missed by 0.7 eV on average."}, "notes": ["The least direct gap is taken within one spin.", "Spin–orbit coupling, which is left out, may change this gap.", "An atomic sphere holds only a third to three quarters of a 4d or 5d ion's spin.", "Coordinates of k are in the reciprocal axes of the conventional cell.", "The remaining notes are on the crystal's structure and ground state.", "Nearly all the compounds of Fr from which the hull is built are copies of like elements' compounds, so a missing competing phase is likelier than usual.", "The gap in r²SCAN+U may be too narrow, but a U on Mo or W can also open a gap in a crystal that is really a metal.", "The magnetic orders were compared without spin–orbit coupling, which is strong on W, and can change which is lowest.", "r²SCAN+U can choose the wrong magnetic order, or give one to a crystal that really has none.", "A U can give moments to a compound with one d electron that really has none, as it does the metal SrVO₃, and VO₂, whose ions really pair."], "caution": "The crystal's structure or ground state is in some doubt; see the notes after the results.", "values": {"band_gap_eV": 2.17, "gap_type": "indirect, but nearly direct", "valence_top_at": "Γ", "conduction_bottom_at": "zone-boundary point k = (0.5, 0.5, −0.5)", "least_direct_gap_eV": 2.18, "least_direct_gap_at": "zone-boundary point k = (1, 0, −1)", "band_gap_with_spin_orbit_eV": null, "sizes_of_the_largest_moments_within_atomic_spheres_μB": {"W": 0.46}}, "structure": {"cell": {"a": 15.424, "b": 6.728, "c": 11.24, "beta": 137.63}, "sites": [["Fr", "8f", 0.1646, 0.2027, 0.2487], ["W", "4e", 0, 0.7232, 0.25], ["F", "4e", 0, 0.4251, 0.25], ["F", "8f", 0.0827, 0.0377, 0.9057], ["F", "8f", 0.085, 0.2853, 0.6817], ["F", "8f", 0.1581, 0.3617, 0.9819]], "relaxed_in": "r²SCAN+U (U = 3 eV on W)", "starting_structure": "a guess, made by putting other elements into another crystal's structure, with its cell estimated from like compounds, by learned potentials and a fit to DFT's volumes"}, "ground_state": {"method": "r²SCAN+U", "program": "dft", "energy_above_hull_meV_per_atom": 0, "band_gap_eV": 2.17, "band_gap_with_spin_orbit_eV": 2.18, "magnetic_order": "ferromagnetic", "kind_of_order_is_decided_in_this_method": false}, "notes_on_the_results": {"notes": ["Both edges belong to the majority spin.", "HSE06 with spin–orbit coupling isn't set up here for magnets. The change that the coupling makes in r²SCAN+U would leave a gap of 2.17 eV, but what it does to this partly filled shell there needn't hold in HSE06.", "The remaining notes are on the crystal's structure and ground state.", "The magnetic order is undecided, since the lowest states are too close to rank with confidence."]}, "run_times": {"this_property": ["HSE06 single point with band energies, 2 runs (20 atoms, 16 k-points, bands at 5 k-points, spin-polarised): 34 to 47 s each on 32 vCPUs (Intel Xeon).", "PBEsol+U single point, 2 runs (20 atoms, 12 k-points, spin-polarised): 24 to 50 s each on 4 vCPUs (Intel Xeon).", "PBEsol+U search for the lowest filling of the orbitals (20 atoms, 12 k-points, spin-polarised, light settings): 4.4 min on 4 vCPUs (Intel Xeon).", "Together these used 66 vCPU-minutes."]}}